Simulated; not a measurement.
{"formula": "Y2RhZn", "space_group": "P4/mmm", "property": "optical response and colour of a metal", "method": {"name": "r²SCAN", "program": "dft", "known_error": "In our tests on 21 metals, its reflectance near 633 nm missed the measured one by 4 percentage points in the median, but by 19 to 28 in copper, TiN and AuAl₂, and in an earlier test by 38 in VN."}, "notes": ["The spectrum is that of independent particles, without local fields or spin–orbit coupling. The free electrons' damping isn't calculated, but taken as 0.1 eV. The transitions between bands are smeared by 0.1 eV, and their lifetimes, which would smooth peaks and dips, are left out.", "A reflectance is a flat surface's at normal incidence, and the colour is that of its mirror reflection in daylight. They and ε are means over polarisations. The film is free-standing and has that mean ε, and the sunlight is AM1.5G. The sphere is far smaller than the wavelength, and a value for a range is a mean over photon energy. The dip is the lowest clear local minimum from 390 to 750 nm, and its place is only rough.", "The lowest plasmon is taken as the first energy at which ε₁ rises through zero with an ε₂ under 2, or under 5 if that zero is sharp. The strongest peak of energy loss can lie far higher. Over 8 eV ε₁ often grazes zero, so the plasmon can be many eV wide, and another zero could have counted. Its energy hasn't been tested against measurement."], "structure": {"cell": {"a": 3.483, "c": 7.018}, "sites": [["Y", "2g", 0, 0, 0.2375], ["Rh", "1c", 0.5, 0.5, 0], ["Zn", "1d", 0.5, 0.5, 0.5]], "relaxed_in": "r²SCAN", "starting_structure": "a calculated one from the Alexandria database"}, "values": {"unscreened_plasma_energy_of_free_electrons_eV": 5.28, "least_unscreened_plasma_energy_over_polarisations_eV": 4.75, "polarisation_of_plasmon_and_onset": "across c", "lowest_plasmon_eV": 12.19, "interband_onset_eV": null, "reflectance_percent": {"450 nm": 44, "550 nm": 41, "633 nm": 49, "650 nm": 51}, "permittivity_at_633_nm": {"ε1": -3.1, "ε2": 12}, "dip_in_reflectance": {"wavelength_nm": 540, "reflectance_percent": 41}, "interband_ε2": {"0.5 eV": 27, "0.75 eV": 14, "1 eV": 23, "1.25 eV": 20, "1.5 eV": 16, "2 eV": 11, "3 eV": 8.5, "5 eV": 11}, "plasmonic_quality_−ε1/ε2_at_633_nm": 0.26, "colour_CIELAB": {"L*": 72, "a*": 5, "b*": 0, "C*": 5}, "sunlight_absorbed_by_an_opaque_piece_percent": 42, "daylight_through_a_10_nm_film_percent": 39, "width_of_hyperbolic_range_eV": 0.0, "absorption_of_a_small_sphere_in_water_um2_per_um3": {"400 to 700 nm": 23, "700 to 1350 nm": 7.1}, "mean_interband_ε2_from_800_to_2500_nm": 19}, "ground_state": {"method": "r²SCAN", "program": "dft", "energy_above_hull_meV_per_atom": 20, "magnetic_order": "none"}, "notes_on_the_results": {"notes": ["The free electrons' plasma energy is 5.28 eV (5.5 across c and 4.8 along c). The plasmon is given for light polarised across c, where the crystal conducts best. That polarisation's ε₁ first rises through zero at 2.12 eV, but with an ε₂ of 7.8 that is too damped to count as a plasmon. The lowest zero that is sharp, or has little loss, is the plasmon at 12.19 eV.", "Up to 8 eV, the mean ε₂ of the transitions between bands has local peaks of 25 at 1.1 eV and 13 at 4.6 eV. For light polarised across c, the ε₂ of the transitions between bands is already over 1 at 0.3 eV, the lowest energy that is looked at, so no onset is given. A clear window, in which it stays under 1 just above the plasmon, is looked for only where the plasmon lies under 5 eV.", "At 633 nm, by axis, ε is −2.0 + 8.2i across c and −5.3 + 19i along c. Depending on the polarisation, it reflects 45% across c and 59% along c, a contrast of 14 points.", "The absorption of a small sphere of it in water has no strong, clear peak between 0.5 and 5 eV, but rises to 48 μm² per μm³ by 5 eV. The sphere's plasmon needs ε₁ near −3.5 and a small ε₂.", "From 2.12 eV to 3.01 eV, ε₁ is negative for one polarisation and positive for another, and that is the widest of several such stretches. But to count as hyperbolic it has to be larger in size than ε₂ in both, and no such range is 0.05 eV wide. Within that stretch it comes nearest at 2.27 eV, where ε is 2.2 + 8.4i across c and −3.3 + 13i along c.", "The remaining notes are on the crystal's structure and ground state.", "The crystal's relaxation began in space group Pmmm with 4 atoms in the primitive cell, and ended within 0.03 Å of the higher symmetry of space group P4/mmm.", "Another structure of this formula, one from Alexandria in space group P2_1/m, lies 11 meV per atom below the crystal."]}, "run_times": {"this_property": ["r²SCAN single point with independent-particle optics (4 atoms, 648 k-points, 324-point k-mesh for the optics, 68 bands, k·p interpolation between the k-points): 45 s on 4 vCPUs (AMD EPYC)."]}}